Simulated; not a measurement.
{"material": "Si₀.₅₉₃₇₅Ge₀.₄₀₆₂₅/Si₀.₉₀₆₂₅Sn₀.₀₉₃₇₅ on Si₀.₇₅Ge₀.₂₅(001)", "family": "junctions of silicon, germanium and tin", "design": {"substrate": "Si0.75Ge0.25", "face": "001", "first": "Si0.59375Ge0.40625", "second": "Si0.90625Sn0.09375"}, "junction": "Si₀.₅₉₃₇₅Ge₀.₄₀₆₂₅/Si₀.₉₀₆₂₅Sn₀.₀₉₃₇₅ on Si₀.₇₅Ge₀.₂₅(001)", "substrate": "Si0.75Ge0.25", "face": "001", "method": "VASP. Each layer is strained to the substrate's lattice and relaxed in r²SCAN+rVV10. Its band edges are HSE06's, plus the shift that spin–orbit coupling gives the valence edge in r²SCAN. A superlattice of the two, relaxed in r²SCAN, lines them up. An alloy's conduction edge is the centre of its lowest unfolded valley. Its valence edge comes from the centre of its cell's three top levels, split again by the standard three-band formula, with its parents' calculated splitting under this strain and the cell's own strength of spin–orbit coupling.", "check_against_measurements": {"summary": "Against 19 measured junctions on (001), the barrier for holes missed by 0.10 eV on average, which passed narrowly. Most were measured by only one laboratory each, 17 have pure silicon as one side, and only three differ in tin, by up to 10%. The four barriers for electrons all join silicon to alloys with at most 35% germanium, so those in germanium-rich or tin alloys are unchecked, as are junctions of germanium with its tin alloys, the (110) face and the gaps.", "properties": {"barrier for holes": {"bar": "met", "least_change_taken_as_resolved": "0.2 eV"}, "barrier for electrons": {"bar": "missed, with only four measured junctions against the six needed, though those were 0.05 eV off on average", "least_change_taken_as_resolved": "0.2 eV"}}}, "limits": "The atoms are at rest and the interfaces abrupt. Each layer is taken as coherent and uniform, whether or not it could be grown so. This method's gaps are mostly too small, by up to about 0.3 eV in cubic III–V compounds, 0.5 in cubic II–VI ones and 0.9 in ZnO, so it can close a narrow gap that is really open. Against the centre of the top levels in cells of 256 atoms, in r²SCAN without spin–orbit coupling, an alloy's valence edge was mostly within 0.04 eV, but up to 0.12 too low in alloys of very unlike anions, whose highest, partly localised level lay up to 0.18 above it. The small cell also mixes the valleys, so the conduction edge can lie 0.3 eV above the cell's lowest level, and is then uncertain by about 0.1.", "definition": "A barrier is the step in energy that a carrier meets in passing from the first layer into the second, as the mean of the superlattice's two interfaces. For electrons it is the second layer's conduction edge less the first's, and for holes the first layer's valence edge less the second's.", "barriers_eV": {"HSE06": {"electrons": -0.169, "holes": 0.043}, "HSE06 with spin–orbit coupling": {"electrons": -0.169, "holes": 0.036}}, "alignment_as_calculated": "of type II, with electrons in the second layer and holes in the first, whose edges lie 0.78 eV apart, though its smaller barrier is near enough to zero for the method's error to change the type", "first_layer": {"material": "Si0.59375Ge0.40625", "cell": "one special quasirandom structure of 32 atoms", "unstrained_a_by_Vegards_law_A": 5.521, "mean_strain_in_plane_percent": -0.63, "strain_along_growth_axis_percent": 0.23, "mean_tensile_stress_in_plane_GPa": -0.8, "mean_bond_lengths_A": {"Ge–Ge": 2.426, "Si–Ge": 2.39, "Si–Si": 2.352}, "band_gap_eV": {"HSE06": 1.004, "HSE06 with spin–orbit coupling": 0.951}, "HSE06_valleys_above_conduction_edge_eV": {"Δ": [0.0, 0.0, 0.05], "X": [0.12, 0.12, 0.15], "L": [0.61, 0.6, 0.62, 0.6], "Γ": [1.83]}, "splitting_of_top_two_valence_bands_from_its_parents_under_this_strain_eV": 0.048, "small_cells_own_highest_level_above_the_valence_edge_eV": 0.005, "structure_before_relaxing": {"cell_A": [[7.758, 0.0, 0.0], [0.0, 7.758, 0.0], [0.0, 0.0, 11.108]], "symbols": ["Ge", "Si", "Si", "Si", "Ge", "Ge", "Si", "Si", "Ge", "Si", "Si", "Si", "Si", "Si", "Si", "Ge", "Ge", "Si", "Ge", "Si", "Si", "Ge", "Ge", "Ge", "Si", "Si", "Si", "Ge", "Si", "Ge", "Ge", "Si"], "positions_A": [[0.0, 0.0, 0.694], [1.94, 0.0, 2.083], [1.94, 1.94, 3.471], [0.0, 1.94, 4.86], [0.0, 0.0, 6.248], [1.94, 0.0, 7.637], [1.94, 1.94, 9.025], [0.0, 1.94, 10.414], [0.0, 3.879, 0.694], [1.94, 3.879, 2.083], [1.94, 5.819, 3.471], [0.0, 5.819, 4.86], [0.0, 3.879, 6.248], [1.94, 3.879, 7.637], [1.94, 5.819, 9.025], [0.0, 5.819, 10.414], [3.879, 0.0, 0.694], [5.819, 0.0, 2.083], [5.819, 1.94, 3.471], [3.879, 1.94, 4.86], [3.879, 0.0, 6.248], [5.819, 0.0, 7.637], [5.819, 1.94, 9.025], [3.879, 1.94, 10.414], [3.879, 3.879, 0.694], [5.819, 3.879, 2.083], [5.819, 5.819, 3.471], [3.879, 5.819, 4.86], [3.879, 3.879, 6.248], [5.819, 3.879, 7.637], [5.819, 5.819, 9.025], [3.879, 5.819, 10.414]]}, "structure_after_relaxing": {"cell_A": [[7.758, 0.0, 0.0], [0.0, 7.758, 0.0], [0.0, 0.0, 11.068]], "symbols": ["Ge", "Si", "Si", "Si", "Ge", "Ge", "Si", "Si", "Ge", "Si", "Si", "Si", "Si", "Si", "Si", "Ge", "Ge", "Si", "Ge", "Si", "Si", "Ge", "Ge", "Ge", "Si", "Si", "Si", "Ge", "Si", "Ge", "Ge", "Si"], "positions_A": [[0.015, 0.026, 0.717], [1.936, 0.003, 2.131], [1.95, 1.948, 3.464], [0.032, 1.971, 4.826], [0.014, -0.007, 6.171], [1.965, -0.0, 7.629], [1.919, 1.971, 8.988], [0.029, 1.945, 10.372], [0.01, 3.854, 0.723], [1.964, 3.878, 2.105], [1.92, 5.812, 3.443], [0.009, 5.786, 4.804], [0.038, 3.886, 6.194], [1.937, 3.878, 7.6], [1.971, 5.786, 8.982], [0.033, 5.814, 10.364], [3.865, -0.031, 0.724], [5.823, -0.02, 2.1], [5.808, 1.951, 3.471], [3.846, 1.944, 4.853], [3.865, 0.025, 6.196], [5.793, 0.004, 7.576], [5.841, 1.948, 9.009], [3.848, 1.973, 10.4], [3.868, 3.907, 0.729], [5.795, 3.9, 2.075], [5.84, 5.808, 3.448], [3.872, 5.816, 4.832], [3.843, 3.855, 6.215], [5.822, 3.874, 7.546], [5.784, 5.809, 9.002], [3.845, 5.786, 10.393]]}}, "second_layer": {"material": "Si0.90625Sn0.09375", "cell": "one special quasirandom structure of 32 atoms", "unstrained_a_by_Vegards_law_A": 5.535, "mean_strain_in_plane_percent": -0.89, "strain_along_growth_axis_percent": 0.58, "mean_tensile_stress_in_plane_GPa": -1.4, "mean_bond_lengths_A": {"Si–Si": 2.36, "Si–Sn": 2.518, "Sn–Sn": 2.683}, "band_gap_eV": {"HSE06": 0.877, "HSE06 with spin–orbit coupling": 0.818}, "HSE06_valleys_above_conduction_edge_eV": {"Δ": [0.0, 0.0, 0.06], "X": [0.07, 0.11, 0.12], "L": [0.89, 0.92, 0.92, 0.92], "Γ": [1.92]}, "splitting_of_top_two_valence_bands_from_its_parents_under_this_strain_eV": 0.061, "small_cells_own_highest_level_above_the_valence_edge_eV": 0.074, "structure_before_relaxing": {"cell_A": [[7.758, 0.0, 0.0], [0.0, 7.758, 0.0], [0.0, 0.0, 11.163]], "symbols": ["Si", "Si", "Si", "Si", "Si", "Si", "Si", "Si", "Si", "Si", "Si", "Si", "Si", "Si", "Si", "Si", "Si", "Si", "Si", "Si", "Si", "Si", "Sn", "Si", "Si", "Si", "Si", "Si", "Si", "Sn", "Si", "Sn"], "positions_A": [[0.0, 0.0, 0.698], [1.94, 0.0, 2.093], [1.94, 1.94, 3.488], [0.0, 1.94, 4.884], [0.0, 0.0, 6.279], [1.94, 0.0, 7.675], [1.94, 1.94, 9.07], [0.0, 1.94, 10.465], [0.0, 3.879, 0.698], [1.94, 3.879, 2.093], [1.94, 5.819, 3.488], [0.0, 5.819, 4.884], [0.0, 3.879, 6.279], [1.94, 3.879, 7.675], [1.94, 5.819, 9.07], [0.0, 5.819, 10.465], [3.879, 0.0, 0.698], [5.819, 0.0, 2.093], [5.819, 1.94, 3.488], [3.879, 1.94, 4.884], [3.879, 0.0, 6.279], [5.819, 0.0, 7.675], [5.819, 1.94, 9.07], [3.879, 1.94, 10.465], [3.879, 3.879, 0.698], [5.819, 3.879, 2.093], [5.819, 5.819, 3.488], [3.879, 5.819, 4.884], [3.879, 3.879, 6.279], [5.819, 3.879, 7.675], [5.819, 5.819, 9.07], [3.879, 5.819, 10.465]]}, "structure_after_relaxing": {"cell_A": [[7.758, 0.0, 0.0], [0.0, 7.758, 0.0], [0.0, 0.0, 11.134]], "symbols": ["Si", "Si", "Si", "Si", "Si", "Si", "Si", "Si", "Si", "Si", "Si", "Si", "Si", "Si", "Si", "Si", "Si", "Si", "Si", "Si", "Si", "Si", "Sn", "Si", "Si", "Si", "Si", "Si", "Si", "Sn", "Si", "Sn"], "positions_A": [[0.042, -0.011, 0.745], [1.921, -0.005, 2.143], [1.921, 1.918, 3.475], [0.021, 1.916, 4.836], [0.025, 0.002, 6.209], [1.921, 0.015, 7.63], [1.932, 1.936, 9.056], [0.132, 1.932, 10.566], [0.021, 3.903, 0.724], [1.919, 3.884, 2.145], [1.937, 5.837, 3.46], [0.035, 5.833, 4.821], [0.134, 3.868, 6.109], [1.916, 3.857, 7.621], [1.831, 5.816, 8.937], [0.034, 5.844, 10.454], [3.844, 0.088, 0.85], [5.84, 0.018, 2.119], [5.838, 1.939, 3.504], [3.858, 1.916, 4.84], [3.858, -0.022, 6.236], [5.841, -0.074, 7.527], [5.806, 1.834, 9.165], [3.731, 1.928, 10.58], [3.858, 3.796, 0.828], [5.838, 3.86, 2.117], [5.818, 5.817, 3.48], [3.841, 5.831, 4.821], [3.739, 3.886, 6.137], [5.833, 3.959, 7.527], [5.949, 5.942, 9.035], [3.866, 5.837, 10.451]]}}, "superlattice_before_relaxing": {"cell_A": [[7.758, 0.0, 0.0], [0.0, 7.758, 0.0], [0.0, 0.0, 33.303]], "symbols": ["Ge", "Si", "Si", "Si", "Ge", "Ge", "Si", "Si", "Ge", "Si", "Si", "Si", "Si", "Si", "Si", "Ge", "Ge", "Si", "Ge", "Si", "Si", "Ge", "Ge", "Ge", "Si", "Si", "Si", "Ge", "Si", "Ge", "Ge", "Si", "Ge", "Si", "Si", "Si", "Ge", "Si", "Si", "Si", "Ge", "Si", "Ge", "Si", "Si", "Si", "Si", "Ge", "Si", "Si", "Si", "Si", "Si", "Si", "Si", "Si", "Si", "Si", "Si", "Si", "Si", "Si", "Si", "Si", "Si", "Si", "Si", "Si", "Si", "Si", "Sn", "Si", "Si", "Si", "Si", "Si", "Si", "Sn", "Si", "Sn", "Si", "Si", "Si", "Si", "Si", "Si", "Si", "Si", "Si", "Si", "Si", "Si", "Si", "Si", "Si", "Si"], "positions_A": [[0.015, 0.026, 0.717], [1.936, 0.003, 2.131], [1.95, 1.948, 3.464], [0.032, 1.971, 4.826], [0.014, 7.751, 6.171], [1.965, 7.758, 7.629], [1.919, 1.971, 8.988], [0.029, 1.945, 10.372], [0.01, 3.854, 0.723], [1.964, 3.878, 2.105], [1.92, 5.812, 3.443], [0.009, 5.786, 4.804], [0.038, 3.886, 6.194], [1.937, 3.878, 7.6], [1.971, 5.786, 8.982], [0.033, 5.814, 10.364], [3.865, 7.728, 0.724], [5.823, 7.739, 2.1], [5.808, 1.951, 3.471], [3.846, 1.944, 4.853], [3.865, 0.025, 6.196], [5.793, 0.004, 7.576], [5.841, 1.948, 9.009], [3.848, 1.973, 10.4], [3.868, 3.907, 0.729], [5.795, 3.9, 2.075], [5.84, 5.808, 3.448], [3.872, 5.816, 4.832], [3.843, 3.855, 6.215], [5.822, 3.874, 7.546], [5.784, 5.809, 9.002], [3.845, 5.786, 10.393], [0.015, 0.026, 11.785], [1.936, 0.003, 13.198], [1.95, 1.948, 14.532], [0.032, 1.971, 15.893], [0.01, 3.854, 11.791], [1.964, 3.878, 13.173], [1.92, 5.812, 14.511], [0.009, 5.786, 15.872], [3.865, 7.728, 11.792], [5.823, 7.739, 13.167], [5.808, 1.951, 14.538], [3.846, 1.944, 15.921], [3.868, 3.907, 11.796], [5.795, 3.9, 13.142], [5.84, 5.808, 14.516], [3.872, 5.816, 15.899], [0.042, 7.747, 17.347], [1.921, 7.754, 18.744], [1.921, 1.918, 20.077], [0.021, 1.916, 21.438], [0.025, 0.002, 22.81], [1.921, 0.015, 24.232], [1.932, 1.936, 25.657], [0.132, 1.932, 27.167], [0.021, 3.903, 17.325], [1.919, 3.884, 18.747], [1.937, 5.837, 20.061], [0.035, 5.833, 21.422], [0.134, 3.868, 22.71], [1.916, 3.857, 24.223], [1.831, 5.816, 25.539], [0.034, 5.844, 27.056], [3.844, 0.088, 17.452], [5.84, 0.018, 18.72], [5.838, 1.939, 20.106], [3.858, 1.916, 21.442], [3.858, 7.737, 22.837], [5.841, 7.684, 24.128], [5.806, 1.834, 25.766], [3.731, 1.928, 27.181], [3.858, 3.796, 17.429], [5.838, 3.86, 18.719], [5.818, 5.817, 20.081], [3.841, 5.831, 21.422], [3.739, 3.886, 22.739], [5.833, 3.959, 24.129], [5.949, 5.942, 25.637], [3.866, 5.837, 27.052], [0.042, 7.747, 28.481], [1.921, 7.754, 29.878], [1.921, 1.918, 31.211], [0.021, 1.916, 32.572], [0.021, 3.903, 28.459], [1.919, 3.884, 29.881], [1.937, 5.837, 31.196], [0.035, 5.833, 32.557], [3.844, 0.088, 28.586], [5.84, 0.018, 29.854], [5.838, 1.939, 31.24], [3.858, 1.916, 32.576], [3.858, 3.796, 28.563], [5.838, 3.86, 29.853], [5.818, 5.817, 31.216], [3.841, 5.831, 32.556]]}, "superlattice_after_relaxing": {"cell_A": [[7.758, 0.0, 0.0], [0.0, 7.758, 0.0], [0.0, 0.0, 33.303]], "symbols": ["Ge", "Si", "Si", "Si", "Ge", "Ge", "Si", "Si", "Ge", "Si", "Si", "Si", "Si", "Si", "Si", "Ge", "Ge", "Si", "Ge", "Si", "Si", "Ge", "Ge", "Ge", "Si", "Si", "Si", "Ge", "Si", "Ge", "Ge", "Si", "Ge", "Si", "Si", "Si", "Ge", "Si", "Si", "Si", "Ge", "Si", "Ge", "Si", "Si", "Si", "Si", "Ge", "Si", "Si", "Si", "Si", "Si", "Si", "Si", "Si", "Si", "Si", "Si", "Si", "Si", "Si", "Si", "Si", "Si", "Si", "Si", "Si", "Si", "Si", "Sn", "Si", "Si", "Si", "Si", "Si", "Si", "Sn", "Si", "Sn", "Si", "Si", "Si", "Si", "Si", "Si", "Si", "Si", "Si", "Si", "Si", "Si", "Si", "Si", "Si", "Si"], "positions_A": [[-0.008, -0.005, 0.687], [1.94, 0.002, 2.082], [1.946, 1.949, 3.427], [0.038, 1.973, 4.814], [0.016, 7.75, 6.165], [1.965, 7.758, 7.637], [1.919, 1.972, 9.005], [0.033, 1.945, 10.4], [-0.01, 3.889, 0.691], [1.97, 3.881, 2.054], [1.93, 5.813, 3.41], [0.014, 5.785, 4.782], [0.041, 3.888, 6.188], [1.936, 3.879, 7.607], [1.972, 5.785, 8.998], [0.036, 5.814, 10.392], [3.886, 7.76, 0.676], [5.818, 7.74, 2.094], [5.81, 1.953, 3.462], [3.839, 1.945, 4.836], [3.86, 0.029, 6.194], [5.792, 0.005, 7.581], [5.842, 1.949, 9.028], [3.846, 1.975, 10.431], [3.888, 3.882, 0.669], [5.787, 3.901, 2.062], [5.828, 5.808, 3.44], [3.866, 5.816, 4.829], [3.839, 3.853, 6.214], [5.823, 3.875, 7.551], [5.783, 5.809, 9.02], [3.841, 5.783, 10.423], [0.021, 0.027, 11.822], [1.936, 0.002, 13.258], [1.948, 1.943, 14.611], [0.011, 1.945, 15.966], [0.015, 3.852, 11.828], [1.958, 3.876, 13.238], [1.912, 5.813, 14.588], [-0.01, 5.808, 15.958], [3.859, 7.726, 11.83], [5.824, 7.737, 13.198], [5.81, 1.944, 14.575], [3.869, 1.941, 15.984], [3.863, 3.908, 11.844], [5.8, 3.899, 13.183], [5.848, 5.811, 14.554], [3.892, 5.814, 15.948], [-0.016, 7.757, 17.307], [1.939, 7.758, 18.631], [1.947, 1.903, 20.016], [0.029, 1.91, 21.379], [0.03, 0.005, 22.78], [1.919, 0.017, 24.217], [1.931, 1.935, 25.649], [0.139, 1.928, 27.17], [-0.005, 3.875, 17.335], [1.941, 3.871, 18.688], [1.94, 5.846, 19.99], [0.051, 5.835, 21.389], [0.142, 3.86, 22.674], [1.913, 3.854, 24.207], [1.829, 5.817, 25.525], [0.04, 5.851, 27.053], [3.896, 0.013, 17.329], [5.821, -0.003, 18.707], [5.814, 1.934, 20.076], [3.852, 1.91, 21.426], [3.855, 7.733, 22.823], [5.845, 7.685, 24.11], [5.807, 1.831, 25.764], [3.724, 1.924, 27.184], [3.885, 3.861, 17.348], [5.819, 3.874, 18.714], [5.818, 5.815, 20.083], [3.827, 5.835, 21.395], [3.734, 3.887, 22.718], [5.838, 3.957, 24.109], [5.951, 5.944, 25.628], [3.861, 5.843, 27.05], [0.058, 7.747, 28.503], [1.92, 7.754, 29.952], [1.914, 1.958, 31.265], [-0.01, 1.947, 32.611], [0.027, 3.906, 28.453], [1.916, 3.893, 29.892], [1.939, 5.808, 31.27], [-0.016, 5.816, 32.578], [3.825, 0.089, 28.607], [5.838, 0.024, 29.848], [5.844, 1.947, 31.231], [3.889, 1.969, 32.584], [3.852, 3.797, 28.562], [5.841, 3.862, 29.836], [5.817, 5.817, 31.193], [3.893, 5.794, 32.59]]}, "run_times": ["r²SCAN+rVV10 relaxation of a strained layer in VASP, 2 runs (32 atoms): 458 to 1,372 s each on 16 vCPUs (AMD EPYC).", "r²SCAN and HSE06 levels of a strained layer in VASP, 2 runs (32 atoms): 494 to 1,633 s each on 16 vCPUs (AMD EPYC, Intel Xeon).", "r²SCAN levels of a strained layer, without and with spin–orbit coupling, in VASP, 2 runs (32 atoms): 204 to 369 s each on 16 vCPUs (AMD EPYC).", "r²SCAN relaxation of the superlattice in VASP (96 atoms): 1,232 s on 60 vCPUs (AMD EPYC)."]}